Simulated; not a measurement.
{"formula": "Ca3Ag", "space_group": "Cmcm", "property": "Bader charges", "method": {"name": "r²SCAN, with Bader's analysis of the density", "program": "our DFT code", "known_error": "In our tests on over 100 crystals, our DFT code's and VASP's mean charges of an element differed by 0.01 e in the median, and by about 0.3 e at most, in perchlorates, where our DFT code's match a calculation with all the electrons."}, "notes": ["Sites are numbered by element in the order of the structure's list, and are given only where an element's atoms differ by 0.05 e or more.", "A Bader charge is not an oxidation state: in a salt it's usually smaller, and in an alloy it also counts how the atoms share the space.", "Our own script averages the atoms' charges, and gives any maximum of the density on a bond between two like atoms of a non-metal or metalloid to those atoms.", "Electrons between the atoms, as in an electride, count as an atom's unless the density has a maximum there."], "caution": "The crystal's structure or ground state is in some doubt; see the notes after the results.", "structure": {"cell": {"a": 4.156, "b": 13.219, "c": 9.991}, "sites": [["Ca", "4c", 0, 0.0715, 0.25], ["Ca", "8f", 0, 0.3571, 0.0632], ["Ag", "4c", 0, 0.7476, 0.25]], "relaxed_in": "r²SCAN", "starting_structure": "a calculated one from the Alexandria database"}, "values": {"mean_charges_e": {"Ca": 1.01, "Ag": -3.04}, "charges_of_unlike_sites_e": {"Ca1": 1.07, "Ca2": 0.98}, "mean_basin_volumes_Å3": {"Ca": 23.7, "Ag": 66.2}}, "ground_state": {"method": "r²SCAN", "program": "our DFT code", "energy_above_hull_meV_per_atom": 5, "magnetic_order": "none"}, "notes_on_the_results": {"notes": ["The remaining notes are on the crystal's structure and ground state.", "The crystal lies 5 meV per atom above another structure of this formula, one built by analogy with a form of Ca₃Au, in space group Pnma.", "No moments are counted, by the atomic spheres and the net moment, but the run that gives the ground state's energy is spin-polarised, which the real crystal may not be. Its spin density's absolute value adds up to 0.11 μB per atom. Other results here may be for a state without spin."]}, "run_times": {"this_property": ["Our DFT code, r²SCAN single point with Bader charges (8 atoms, 400 k-points, spin-polarised): 70 s on 16 vCPUs (AMD EPYC)."]}}